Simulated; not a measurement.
{"formula": "SrMg2N2", "space_group": "P-3m1", "property": "effective masses", "method": {"name": "r²SCAN without spin–orbit coupling or phonons, as the bare bands' conductivity masses, averaged over each edge's carriers at 300 K", "program": "The DFT code and BoltzTraP2 26.3.1", "known_error": "In our tests against HSE06 with spin–orbit coupling, r²SCAN's mean masses were 8% off for the electrons of 12 semiconductors and 13% off for the holes of nine, which were mostly too light."}, "notes": ["A carrier's mass is the harmonic mean over directions.", "The distance to the next band is the least at one k-point, among the states within 0.1 eV of the edge.", "The remaining notes are on the crystal's structure and ground state.", "The gap in r²SCAN is typically 20 to 30% too narrow, by our tests."], "structure": {"cell": {"a": 3.611, "c": 6.346}, "sites": [["Sr", "1a", 0, 0, 0], ["Mg", "2d", "1/3", "2/3", 0.3694], ["N", "2d", "1/3", "2/3", 0.7195]], "relaxed_in": "r²SCAN", "starting_structure": "a calculated one from the Materials Project"}, "values": {"electron_mass_mₑ": 0.39, "electron_masses_by_direction_mₑ": {"in the ab plane": 0.36, "along c": 0.49}, "electron_density_of_states_mass_mₑ": 0.51, "effective_density_of_conduction_states_at_300_K_per_cm3": 9.2e+18, "conduction_bottom_at": "Γ", "distance_to_the_next_conduction_band_eV": 2.13, "hole_mass_mₑ": 1.3, "hole_masses_by_direction_mₑ": {"in the ab plane": 1.2, "along c": 1.4}, "hole_density_of_states_mass_mₑ": 3.7, "effective_density_of_valence_states_at_300_K_per_cm3": 1.8e+20, "valence_top_at": "Γ", "distance_to_the_next_valence_band_eV": 0.0}, "ground_state": {"method": "r²SCAN", "program": "dft", "energy_above_hull_meV_per_atom": 0, "magnetic_order": "none"}, "run_times": {"this_property": ["r²SCAN single point with band energies, 5 runs (5 atoms, 196 k-points): from 4 s (bands at 255 k-points) to 5 s (bands at 320 k-points) on 4 vCPUs (AMD EPYC), summing to 24 s.", "BoltzTraP2, band interpolation and Boltzmann transport (5 atoms, 5 bands, 609 irreducible k-points): 18 s on 4 vCPUs (AMD EPYC).", "Together these used 2.8 vCPU-minutes."]}}